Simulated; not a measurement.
{"formula": "Zr2O", "space_group": "P-31m", "property": "Bader charges", "method": {"name": "r²SCAN, with Bader's analysis of the density", "program": "our DFT code", "known_error": "In our tests on over 100 crystals, our DFT code's and VASP's mean charges of an element differed by 0.01 e in the median, and by about 0.3 e at most, in perchlorates, where our DFT code's match a calculation with all the electrons."}, "notes": ["A Bader charge is not an oxidation state: in a salt it's usually smaller, and in an alloy it also counts how the atoms share the space.", "Our own script averages the atoms' charges, and gives any maximum of the density on a bond between two like atoms of a non-metal or metalloid to those atoms.", "Electrons between the atoms, as in an electride, count as an atom's unless the density has a maximum there."], "caution": "The crystal's structure or ground state is in some doubt; see the notes after the results.", "values": {"mean_charges_e": {"Zr": 0.75, "O": -1.49}, "mean_basin_volumes_Å3": {"Zr": 18.6, "O": 10.5}}, "structure": {"cell": {"a": 5.628, "c": 5.213}, "sites": [["Zr", "6k", 0.3331, 0, 0.2467], ["O", "1a", 0, 0, 0], ["O", "2d", "1/3", "2/3", 0.5]], "relaxed_in": "r²SCAN", "starting_structure": "a calculated one from the Open Quantum Materials Database"}, "ground_state": {"method": "r²SCAN", "program": "our DFT code", "energy_above_hull_meV_per_atom": 0, "magnetic_order": "none"}, "notes_on_the_results": {"notes": ["The remaining notes are on the crystal's structure and ground state.", "Only estimates put some other structures of this formula higher, so one may still be lower. They rest partly on a stored DFT result in our DFT code's r²SCAN, and partly on structures that a learned potential relaxed, and DFT didn't."]}, "run_times": {"this_property": ["Our DFT code, r²SCAN single point with Bader charges (9 atoms, 768 k-points): 33 s on 4 vCPUs (AMD EPYC)."]}}